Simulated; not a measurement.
{"formula": "DyNi4As2", "space_group": "P4_2/mnm", "property": "orbital make-up of the electronic states", "method": {"name": "r²SCAN, with Löwdin's projections of the states", "program": "our DFT code", "known_error": "In our tests on 61 crystals, our DFT code and VASP agreed within 0.05 eV on a centre and 1 point on a share nine times in ten, but another choice of orbitals often changes a share by 10 to 60% of itself, and typically moves a centre by 0.1 eV, or by 0.3 for an early metal's d and 0.7 for a metal's p."}, "notes": ["Our DFT code projects the states on free atoms' orbitals, made orthogonal by Löwdin's method, and our own script averages over energy, so counts and shares are approximate.", "A shell's centre is the mean energy of the middle 80% of its filled states, over all its element's atoms, and its marks are the means around their 10% and 90% points. Its count includes its share of the bonds, so a formally empty shell has one too.", "Energies are from the Fermi level, and states are counted down to −12 eV, or −17 for Dy 5d, As 4s and As 4p. A shell may have gaps between its marks, so its centre is a mean and needn't be a level. Weight in a distant band can pull a mark far out, and the centre too.", "Densities of states are of both spins, and are converged to about 5%, except beside narrow peaks and in dips. Those at the Fermi level are averaged over about 0.1 eV, so beside a steep edge they take in its tail.", "The rest of the states lies in shells that aren't named, such as most elements' outer s, or in no orbital, as between the atoms. Most metals' empty p shells aren't projected on, so their neighbours' counts and shares take in part of that weight.", "The d shell of Dy is wide enough to take in part of the neighbours' states, so its weight in the filled states and at the Fermi level can be too high.", "The remaining notes are on the crystal's structure and ground state.", "Dy is calculated as trivalent, with its 4f electrons held in the core, so their moment and levels are left out. Its PAW file is pslibrary's, regenerated with an added f projector that was set by agreement with VASP."], "values": {"filled_shells": {"Dy 5d": {"electrons_per_atom": 2.5, "centre_eV": null, "lower_mark_eV": null, "upper_mark_eV": -0.6}, "Ni 3d": {"electrons_per_atom": 8.9, "centre_eV": -1.97, "lower_mark_eV": -3.8, "upper_mark_eV": -0.7}, "As 4s": {"electrons_per_atom": 1.5, "centre_eV": -12.5, "lower_mark_eV": -13.2, "upper_mark_eV": -8.6}, "As 4p": {"electrons_per_atom": 3.8, "centre_eV": -4.79, "lower_mark_eV": -6.7, "upper_mark_eV": -1.6}}, "states_at_the_fermi_level_per_eV_per_atom": 0.72, "mean_states_per_eV_per_atom_in_ranges_from_the_fermi_level": {"−1.5 to 0 eV": 1.32, "−0.3 to 0 eV": 0.67, "0 to 0.3 eV": 0.75, "0 to 1.5 eV": 0.41}, "shares_at_the_fermi_level_percent": {"Ni 3d": 70, "As 4p": 15, "Dy 5d": 10, "As 4s": 1, "the rest": 4}, "states_at_the_fermi_level_per_eV_per_atom_of_its_element": {"Dy 5d": 0.51, "Ni 3d": 0.88, "As 4s": 0.021, "As 4p": 0.37}}, "structure": {"cell": {"a": 7.201, "c": 3.73}, "sites": [["Dy", "2a", 0, 0, 0], ["Ni", "8i", 0.1538, 0.5876, 0], ["As", "4f", 0.2816, 0.2816, 0]], "relaxed_in": "r²SCAN", "starting_structure": "a calculated one from the Materials Project"}, "ground_state": {"method": "r²SCAN", "program": "our DFT code", "energy_above_hull_meV_per_atom": 5, "magnetic_order_without_4f_moments": "none"}, "notes_on_the_results": {"notes": ["Part of Dy 5d lies far down, among the s bands, which pull its lower mark down to −10.0 eV, and can pull its centre too, which comes out at −3.46 eV, so neither is given as a value.", "Within 1.5 eV of the Fermi level the density of states, per eV and atom and averaged over about 0.1 eV, is highest (2.03) at −1.20 eV. Within 1.5 eV of the Fermi level it is lowest (0.21) at +0.70 eV."]}, "run_times": {"this_property": ["Our DFT code, r²SCAN single point with density of states (14 atoms, 250 k-points, 1,458-point k-mesh for the density of states): 24 s on 16 vCPUs (AMD EPYC)."]}}